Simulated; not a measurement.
{"formula": "Ga4SnO7", "space_group": "Pmn2_1", "property": "Seebeck coefficient against doping and temperature", "of": {"carriers": "electrons"}, "method": {"name": "Boltzmann equation at a constant relaxation time, on HSE06's bands with spin–orbit coupling, as our own script fitted them to its levels and r²SCAN's", "program": "The DFT code and BoltzTraP2 26.3.1", "known_error": "In our only tests with gaps over 1 eV in r²SCAN, on three oxides and TiCoSb, whose gaps reach 2.2 eV, it fell short of all 14 measured coefficients, typically by a third. Our checks add no k-points between the lines that a note describes, so a value can occasionally be off by several times what they show, above all where many bands cross near an edge, as in a supercell."}, "notes": ["Each mass is that of one parabolic band with as many electrons and the same conductivity or Seebeck coefficient.", "The values without an axis are for grains of all orientations side by side.", "While one sign of carrier conducts, the coefficient depends on how the relaxation time changes with energy, and not on its length. The second set of values has scattering in proportion to the density of states, which in doped crystals missed measurements by more, nearly always falling short, and sometimes had the wrong sign.", "The highest power factor is sought among the dopings of 10¹⁷ to 10²¹ per cm³ that give the coefficient the carriers' own sign, and leave the Fermi level within 0.5 eV of the gap.", "Doping only moves the Fermi level in the static crystal's bands, which is crude at 10²¹ per cm³. Phonon drag and polarons are left out, and whether the crystal can be so doped or so heated isn't calculated.", "The remaining notes are on the crystal's structure and ground state.", "The gap in r²SCAN is typically 20 to 30% too narrow, by our tests."], "structure": {"cell": {"a": 12.953, "b": 5.329, "c": 5.065}, "sites": [["Ga", "4b", 0.1195, 0.1704, 0], ["Ga", "4b", 0.2441, 0.681, 0.0185], ["Sn", "2a", 0, 0.6689, 0.3467], ["O", "2a", 0, 0.329, 0.1061], ["O", "4b", 0.1188, 0.8344, 0.0965], ["O", "4b", 0.1425, 0.1784, 0.651], ["O", "4b", 0.2253, 0.3591, 0.1608]], "relaxed_in": "r²SCAN", "starting_structure": "a calculated one from the Alexandria database"}, "values": {"net_doping_per_cm3": [1e+18, 1e+19, 1e+20, 1e+21], "seebeck_coefficient_microvolt_per_K": {"300 K": [-461, -266, -100, -21], "600 K": [-551, -354, -170, -50], "900 K": [-606, -409, -218, -78]}, "seebeck_coefficient_with_scattering_by_density_of_states_microvolt_per_K": {"300 K": [-414, -222, -65, 18], "600 K": [-498, -302, -119, 4], "900 K": [-546, -349, -158, -17]}, "seebeck_coefficient_by_axis_microvolt_per_K": {"a": {"300 K": [-462, -268, null, 26], "600 K": [null, null, null, null], "900 K": [null, null, null, null]}, "b": {"300 K": [-461, -267, -101, -28], "600 K": [-554, -357, -173, -58], "900 K": [-612, -414, -225, -87]}, "c": {"300 K": [-460, -266, -100, -25], "600 K": [-552, -355, -172, -55], "900 K": [-610, -413, -223, -85]}}, "conductivity_over_relaxation_time_1e18_per_ohm_m_s": {"300 K": [0.039, 0.38, 3.7, 23], "600 K": [0.036, 0.36, 3.4, 22], "900 K": [0.032, 0.32, 3.1, 21]}, "conductivity_over_relaxation_time_by_axis_1e18_per_ohm_m_s": {"a": {"300 K": [0.019, 0.19, null, 6.8], "600 K": [null, null, null, 5.9], "900 K": [null, null, null, 5.2]}, "b": {"300 K": [0.043, 0.43, 4.1, 28], "600 K": [0.04, 0.4, 3.9, 28], "900 K": [0.037, 0.37, 3.6, 27]}, "c": {"300 K": [0.053, 0.53, 5.0, 34], "600 K": [0.05, 0.49, 4.7, 33], "900 K": [0.045, 0.45, 4.3, 32]}}, "fermi_level_above_the_conduction_band_bottom_eV": {"300 K": [-0.07, -0.01, 0.09, 0.37], "600 K": [-0.2, -0.08, 0.07, 0.36], "900 K": [-0.36, -0.18, 0.02, 0.34]}, "conductivity_mass_in_electron_masses": {"300 K": [0.73, 0.73, 0.77, 1.2], "600 K": [0.78, 0.79, 0.82, 1.3], "900 K": [0.87, 0.87, 0.91, 1.3]}, "seebeck_mass_in_electron_masses": {"300 K": [0.78, 0.78, 0.78, 0.71], "600 K": [0.78, 0.78, 0.79, 0.84], "900 K": [0.8, 0.8, 0.81, 0.91]}, "highest_power_factor_over_relaxation_time_1e10_W_per_m_K2_s": {"300 K": 3.9, "600 K": 10, "900 K": 17}, "doping_at_that_power_factor_per_cm3": {"300 K": 6e+19, "600 K": 1e+20, "900 K": 2e+20}, "seebeck_coefficient_at_that_power_factor_microvolt_per_K": {"300 K": -136, "600 K": -145, "900 K": -154}, "gap_of_these_bands_eV": 3.89}, "ground_state": {"method": "r²SCAN", "program": "dft", "energy_above_hull_meV_per_atom": 95, "magnetic_order": "none"}, "notes_on_the_results": {"notes": ["The bands are r²SCAN's, corrected by a fit to HSE06's own levels at 36 k-points. Near the edges the fit misses a point that is left out of it by about 2 meV, on average.", "The bands have a gap of 3.89 eV, against a gap of 3.12 eV in r²SCAN with spin–orbit coupling.", "The sums count the calculated bands' states within 1.2 eV of the band edges, with BoltzTraP2's limit on the Fermi function's argument (fd._FD_XMAX) set to 60. For the second set, our script finds the mean squared velocity at each energy in bins of 0.005 meV, on up to eight randomly shifted k-meshes.", "BoltzTraP2 interpolated the bands from 612 k-points that symmetry leaves distinct, and misses further points near the edges by about 1 meV. The crystal's lattice planes lie up to 13.0 Å apart, so each k-point near a band edge was put on a line of 16 across the zone, at right angles to those planes. As a check, the sums were repeated with lines of half as many, and with a Fourier series that is smoother from one line to the next, each time with other random shifts. That changes the given tables of Seebeck coefficients and conductivities by 5% or less, with a coefficient's size taken as at least 86 μV/K and at most 500. Any that it changes by over 5%, or doesn't give, is null, as is an axis's coefficient wherever its conductivity is. So is any mass or power factor that rests on one, or itself changes by over 10%, or whose best doping isn't settled."]}, "run_times": {"this_property": ["r²SCAN+SOC single point with band energies, 7 runs (24 atoms, 36 k-points): from 20 s (bands at 4 k-points) to 96 s (bands at 69 k-points) on 16 vCPUs (AMD EPYC), summing to 5.5 min.", "Gaussian-process model of a hybrid's correction to the bands, 3 runs: 1 to 2 s each on 4 vCPUs (AMD EPYC), summing to 5 s.", "HSE06+SOC single point with band energies, 4 runs (24 atoms, 12 k-points, light settings): from 1.7 min (bands at 6 k-points) to 2.8 min (bands at 9 k-points) on 32 vCPUs (AMD EPYC), summing to 8.9 min.", "r²SCAN+SOC single point with band energies, 6 runs (24 atoms, 36 k-points, bands at 75 k-points): 1.9 to 4.8 min each on 16 vCPUs (Intel Xeon), summing to 19 min.", "BoltzTraP2, band interpolation and Boltzmann transport, 3 runs (24 atoms, 8 bands): from 11 s (334 irreducible k-points) to 19 s (612 irreducible k-points) on 4 vCPUs (AMD EPYC), summing to 41 s.", "Together these used 11 vCPU-hours."]}}